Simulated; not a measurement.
{"formula": "NaP15", "space_group": "P-1", "property": "electric field gradients and quadrupole couplings", "method": {"name": "r²SCAN+rVV10", "program": "dft", "known_error": "In our tests on 74 crystals, 83 quadrupole couplings of various elements lay typically 10% from the measured ones, and within 25% four times in five, though small ones can be far off."}, "notes": ["The gradients are for atoms at rest. Vzz is the tensor's principal value of largest size. A coupling is the size of eQVzz/h, for the isotope's tabulated quadrupole moment Q (Stone, IAEA, INDC(NDS)-0833, 2021). A site's number counts its element's sites in the structure's order.", "The remaining notes are on the crystal's structure and ground state.", "The gap in r²SCAN+rVV10 is typically 20 to 30% too narrow, by our tests."], "caution": "Some of these results are doubtful; see the notes after them.", "values": {"sites": {"Na": {"Vzz_1e21_V_per_m2": 1.0, "asymmetry": 0.82, "Vzz_axis": "at 90° to its shortest bond (to P)", "isotope": "23Na", "quadrupole_coupling_size_MHz": 2.5, "highest_NQR_line_MHz": 1.38}, "P1": {"Vzz_1e21_V_per_m2": -9.33, "asymmetry": 0.38}, "P2": {"Vzz_1e21_V_per_m2": -9.62, "asymmetry": 0.35}, "P3": {"Vzz_1e21_V_per_m2": -10.0, "asymmetry": 0.04}, "P4": {"Vzz_1e21_V_per_m2": 10.6, "asymmetry": 0.87}, "P5": {"Vzz_1e21_V_per_m2": -9.09, "asymmetry": 0.2}, "P6": {"Vzz_1e21_V_per_m2": -9.59, "asymmetry": 0.23}, "P7": {"Vzz_1e21_V_per_m2": -10.4, "asymmetry": 0.04}, "P8": {"Vzz_1e21_V_per_m2": -9.62, "asymmetry": 0.34}, "P9": {"Vzz_1e21_V_per_m2": -9.49, "asymmetry": 0.37}, "P10": {"Vzz_1e21_V_per_m2": -9.42, "asymmetry": 0.39}, "P11": {"Vzz_1e21_V_per_m2": -9.06, "asymmetry": 0.42}, "P12": {"Vzz_1e21_V_per_m2": -10.0, "asymmetry": 0.04}, "P13": {"Vzz_1e21_V_per_m2": -9.44, "asymmetry": 0.36}, "P14": {"Vzz_1e21_V_per_m2": -9.57, "asymmetry": 0.22}, "P15": {"Vzz_1e21_V_per_m2": -10.3, "asymmetry": 0.04}}}, "structure": {"cell": {"a": 6.965, "b": 9.101, "c": 11.546, "alpha": 92.58, "beta": 100.03, "gamma": 106.96}, "sites": [["Na", "2i", 0.2109, 0.2113, 0.4985], ["P", "2i", 0.0122, 0.3392, 0.9037], ["P", "2i", 0.0221, 0.4446, 0.3361], ["P", "2i", 0.0193, 0.9013, 0.1614], ["P", "2i", 0.1073, 0.9133, 0.3515], ["P", "2i", 0.1054, 0.758, 0.7959], ["P", "2i", 0.2147, 0.5945, 0.2312], ["P", "2i", 0.2582, 0.4796, 0.6703], ["P", "2i", 0.2859, 0.8635, 0.6662], ["P", "2i", 0.3074, 0.9883, 0.0942], ["P", "2i", 0.3119, 0.4533, 0.8631], ["P", "2i", 0.3382, 0.6885, 0.9326], ["P", "2i", 0.3487, 0.8082, 0.3556], ["P", "2i", 0.3765, 0.2377, 0.1354], ["P", "2i", 0.4656, 0.0804, 0.7726], ["P", "2i", 0.4937, 0.7152, 0.6716]], "relaxed_in": "r²SCAN+rVV10", "starting_structure": "a calculated one from the Materials Project"}, "ground_state": {"method": "r²SCAN+rVV10", "program": "dft", "energy_above_hull_meV_per_atom": 0, "magnetic_order": "none"}, "notes_on_the_results": {"notes": ["Where the asymmetry is near 1, Vzz's sign and axis say little."]}, "run_times": {"this_property": ["r²SCAN+rVV10 single point with electric field gradients (32 atoms, 72 k-points): 24 s on 16 vCPUs (AMD EPYC)."]}}